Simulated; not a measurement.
{"formula": "Zr4Rh7Si6", "space_group": "Im-3m", "property": "Bader charges", "method": {"name": "r²SCAN, with Bader's analysis of the density", "program": "our DFT code", "known_error": "In our tests on over 100 crystals, our DFT code's and VASP's mean charges of an element differed by 0.01 e in the median, and by about 0.3 e at most, in perchlorates, where our DFT code's match a calculation with all the electrons."}, "notes": ["Sites are numbered by element in the order of the structure's list, and are given only where an element's atoms differ by 0.05 e or more.", "A Bader charge is not an oxidation state: in a salt it's usually smaller, and in an alloy it also counts how the atoms share the space.", "Our own script averages the atoms' charges, and gives any maximum of the density on a bond between two like atoms of a non-metal or metalloid to those atoms.", "Electrons between the atoms, as in an electride, count as an atom's unless the density has a maximum there."], "values": {"mean_charges_e": {"Zr": 1.78, "Rh": -1.06, "Si": 0.05}, "charges_of_unlike_sites_e": {"Rh1": -0.93, "Rh2": -1.08}, "mean_basin_volumes_Å3": {"Zr": 12.8, "Rh": 17.6, "Si": 14.2}}, "structure": {"cell": {"a": 8.035}, "sites": [["Zr", "8c", 0.25, 0.25, 0.25], ["Rh", "2a", 0, 0, 0], ["Rh", "12d", 0.25, 0, 0.5], ["Si", "12e", 0.3215, 0, 0]], "relaxed_in": "r²SCAN", "starting_structure": "a calculated one from the Alexandria database"}, "ground_state": {"method": "r²SCAN", "program": "our DFT code", "energy_above_hull_meV_per_atom": 7, "magnetic_order": "none"}, "run_times": {"this_property": ["Our DFT code, r²SCAN single point with Bader charges (17 atoms, 7×7×7 k-mesh): 33 s on 4 vCPUs (AMD EPYC)."]}}